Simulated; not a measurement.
{"formula": "Ga2Al2As2O9", "space_group": "Pbam", "property": "point defect", "of": {"defect": "Mg on Al's site"}, "method": {"name": "HSE06 supercell at one k-point, with the atoms held where r²SCAN left them after a search in PBEsol, and corrected for its size", "program": "VASP 6.6.1, with our DFT code for the band gap and the permittivities, and pydefect 0.10.1 for the correction", "known_error": "Only two deep acceptors' levels were checked, which were 0.06 and 0.13 eV deeper than measured; it binds localised holes less deeply than our study in r²SCAN, by up to 2 eV in the widest gaps."}, "notes": ["Charges from +1 to −1 were calculated, in a supercell of 60 atoms whose images lie 9.6 Å apart. There, at one mean-value k-point, away from Γ, VASP relaxed nine defect structures with PBEsol, and then, with r²SCAN, the best at each charge that the defect held. A relaxation stops, often at its first step in the second functional, once it is predicted to gain under 4 meV more in the first or 8 meV in the second, and that gain is counted. One that runs out of steps may have up to 50 meV left. The size correction (after Kumagai and Oba) uses a static permittivity of 10.0 to 11.3 by axis.", "Only the nearest neighbours are listed, so longer bonds may be left out.", "The remaining notes are on the crystal's structure and ground state.", "The gap in r²SCAN is typically 20 to 30% too narrow, by our tests."], "caution": "Some of these results are doubtful; see the notes after them.", "values": {"host_band_gap_eV": 5.0, "stable_charges": [0, -1], "further_charges_may_be_stable": true, "transition_levels": [{"charges": "0/-1", "above_valence_band_eV": 0.63, "below_conduction_band_eV": 4.37}]}, "structure": {"cell": {"a": 7.787, "b": 7.935, "c": 5.645}, "sites": [["Ga", "4g", 0.1559, 0.3376, 0], ["Al", "4e", 0, 0, 0.245], ["As", "4h", 0.1892, 0.6851, 0.5], ["O", "2c", 0, 0.5, 0], ["O", "4g", 0.1177, 0.8988, 0], ["O", "4h", 0.1354, 0.9082, 0.5], ["O", "8i", 0.1501, 0.1942, 0.2664]], "relaxed_in": "r²SCAN", "starting_structure": "a guess, made by putting other elements into another crystal's structure, and relaxing or resizing it with learned potentials"}, "ground_state": {"method": "r²SCAN", "program": "our DFT code", "energy_above_hull_meV_per_atom": 0, "magnetic_order": "none"}, "notes_on_the_results": {"notes": ["VASP then ran HSE06 on two of the defect's structures and on the perfect cell, with the atoms held. Those are the states that were stable in r²SCAN or might become so, and the hybrid hasn't tested any other charge. The valence-band top is the perfect cell's highest level, moved by r²SCAN's step from its k-point to the true top, and the gap of 5.0 eV is HSE06's by our DFT code.", "As the Fermi level rises through the gap, the defect's charge goes from 0 to −1. (0/−1) lies 0.63 eV above the valence-band top and 4.37 eV below the conduction-band bottom. No positive state was found to be stable in the gap (but no starting structure put a second hole into the first one's distortion).", "Counting from the valence-band top, the study from r²SCAN's energies, in the same gap, has (0/−1) at 1.18 eV. That study's energy at a charge of 0 isn't plain r²SCAN's, whose self-interaction tends to spread a carrier. The trapped hole's energy is taken from its orbital, as calculated in the same structure without that carrier.", "At a charge of −1, it has 6 O at 1.96 to 2.05 Å, where Al had 6 O at 1.84 to 1.94 Å. At a charge of 0, with one unpaired electron and 62% of the atoms' spin on one As and two O, it has 6 O at 1.96 to 2.07 Å, where Al had 6 O at 1.84 to 1.94 Å.", "With self-interaction taken out, the study in r²SCAN traps a hole 1.18 eV from the valence-band top, at a charge of 0. Methods can differ by half an eV or more on such a carrier, even on one structure.", "HSE06 often makes so wide a gap too narrow, by a few tenths of an eV or, in the widest, by over 2 eV, so levels may lie further from one edge or both than is given, and one just inside the true gap may be missed."]}, "run_times": {"this_property": ["Our DFT code, r²SCAN single point (30 atoms, 24 k-points): 20 s on 4 vCPUs (Intel Xeon).", "Our DFT code, HSE06 single point with band energies (30 atoms, 16 k-points, bands at 2 k-points): 2.4 min on 16 vCPUs (Intel Xeon).", "Our DFT code, r²SCAN single point with band energies (30 atoms, 54 k-points, bands at 4 k-points): 34 s on 4 vCPUs (Intel Xeon).", "Our DFT code, r²SCAN DFPT Γ-point phonons, permittivity and Born charges with their ground state (30 atoms, 24 k-points, further k-points of its own for the field's response): 80 s on 16 vCPUs (Intel Xeon).", "pydefect, finite-size charge corrections, 17 runs: 2 to 3 s each on 4 vCPUs, summing to 42 s.", "Its runs, timed or not, include those on the perfect crystal, and the semilocal search for the defect's structures."]}}